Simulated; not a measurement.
{"material": "amorphous SiO₂/largely crystalline HfO₂ with an oxide layer of 75% Dy and 25% Ta", "family": "dipole layers between amorphous silica and largely crystalline hafnia", "design": {"dopant": "Dy", "codopant": "Ta", "share": 25}, "added_cations_1e14_per_cm2": {"Dy": 5.44, "Ta": 1.81}, "method": "Learned potentials made this structure. NEP89 quenched the two films, and PET-MAD relaxed them, and then, with every mass set to 25 u, melted the middle of the stack at 5000 K, held it at 3200 K for 4.5 ps, cooled it to 1400 K in 9 ps and then to 100 K, and relaxed it. r²SCAN in our DFT code at 500 eV (PAW, Γ point, dipole correction) then relaxed it for up to 12 steps, towards 0.12 eV/Å. Atoms tagged 0 stayed where the potentials put them, and those tagged 2 moved as one body. The undoped stacks' and crystalline oxides' values were calculated beforehand in our DFT code, with the same PAW files. A threshold shift is the vacuum step of a blank, which is the same stack with a layer of HfO₂, less this stack's. The learned potential is poor for open 4f shells, so it melted Y in place of Dy, and only the DFT relaxation tells the two apart. There Dy is trivalent, with its 4f electrons held in the core, so their levels are left out of the gap.", "check_against_measurements": "This method missed its check: for six elements, differences between mean shifts were 0.32 V off, where 0.25 was allowed and predicting no change gives 0.44. That supports a large change's direction, and not its size. The other quantities are unchecked. Measured with Dy alone, in other stacks: about −0.25 V from a 1 nm cap, of which an unknown share reached the interface (Van Elshocht et al., Journal of Vacuum Science and Technology B 27, 209, 2009).", "limits": "There is no silicon channel, gate metal or fixed charge, and the layer was put at the interface by hand. The potentials have no explicit long-range electrostatics. PET-MAD's energies favour large dipoles more than r²SCAN's do, so it probably exaggerates differences between layers. The slab's free faces can set its gap. The melt's height is fixed by an assumed volume for each oxide, which the added thickness mostly repeats.", "note": "This is one small glass. Its step scatters from glass to glass by 0.6 to 1.2 V, depending on the layer, so only the mean of many is a prediction. A state's shares are as our DFT code divides it among the atoms, and another division would give other shares.", "caution": "Some of these results are doubtful; see the notes after them.", "zero_of_the_shifts": "The blank only adds HfO₂ to HfO₂, which should shift nothing, yet its vacuum step lies 0.26 ± 0.05 V from that of the stack with no layer, for an unknown cause. So the zero of these shifts is unsure by about that much, and those from the blank were mostly more negative than the measured ones.", "threshold_shift_of_all_cells_V": {"mean": -0.302, "standard_error": 0.072, "cells": 127, "mean_from_the_stack_with_no_layer": -0.039}, "r2SCAN": {"vacuum_step_hafnia_less_silica_eV": -0.854, "slab_gap_eV": 4.498, "highest_filled_state_shares": {"O": 0.95, "Si": 0.0, "Hf": 0.05, "Ta": 0.0, "Dy": 0.0}, "lowest_empty_state_shares": {"O": 0.37, "Si": 0.01, "Hf": 0.15, "Ta": 0.46, "Dy": 0.01}, "threshold_shift_V": -0.826, "largest_force_left_eV_per_angstrom": 0.08, "dopants": {"Dy": {"effective_coordination_number": 5.22, "oxygen_bond_angstrom": 2.251, "share_of_its_oxygens_on_Si": 0.52, "share_of_its_oxygens_on_Hf": 0.43}, "Ta": {"effective_coordination_number": 5.0, "oxygen_bond_angstrom": 1.942, "share_of_its_oxygens_on_Si": 0.3, "share_of_its_oxygens_on_Hf": 0.5}}, "Si_O_Si_bridges": 40, "oxygens_on_one_Si": 16, "O_O_bonds": 0}, "structure_from_the_learned_potentials": {"cell_angstrom": [10.5, 10.5, 29.0], "elements": "O O Si O O Si O Si Si O O O Si O O O O O O O O O O Si O O O O O Si Si O Si Si O O O O Si O O O O Si Si O Si Si Si O O Si Si O Si O O O Si O O O Si O Si O O Si O O O Si O O Hf O O O Hf O Hf O O O O O O Hf O O Hf O O O O O Hf O Hf O Hf O Hf O Hf Hf O Hf Hf Hf O Hf O O Hf O O Hf O Hf O Hf O O O O O O O O Hf Hf O Hf O O O O Hf O Hf O O O Ta O O Dy O Dy Dy O Ta O O O Dy O O O O O Dy O O Dy", "tags": "1011100100000111101111000110011001011110001000101000001011010010000110101212212112111221121111211222112222122221212121221122122111121112222112121111111111111111111111", "positions_angstrom": [[6.063, 0.913, 16.584], [4.267, 9.809, 8.625], [2.642, 2.78, 10.386], [0.6, 1.296, 13.601], [1.507, 2.73, 11.549], [1.011, 0.326, 6.578], [6.202, 9.382, 6.704], [8.279, 1.401, 10.507], [4.406, 6.244, 7.046], [1.91, 1.123, 5.476], [3.037, 5.492, 7.437], [6.726, 3.792, 5.017], [10.164, 8.204, 6.465], [1.113, 6.43, 9.9], [9.448, 1.855, 11.558], [4.19, 2.87, 11.007], [5.726, 4.376, 12.312], [7.624, 4.59, 7.435], [2.153, 9.485, 10.266], [6.976, 8.023, 11.341], [5.185, 9.416, 14.87], [2.786, 1.36, 9.663], [8.337, 10.475, 7.695], [10.288, 6.881, 9.006], [7.386, 8.302, 8.743], [2.188, 3.872, 9.255], [8.27, 10.235, 10.453], [5.408, 3.419, 7.298], [9.9, 5.67, 8.0], [2.883, 8.778, 11.522], [7.094, 1.974, 15.767], [10.489, 1.35, 7.283], [3.357, 1.663, 6.003], [2.142, 6.524, 11.178], [8.288, 2.269, 6.363], [10.166, 3.659, 13.399], [1.732, 7.794, 12.165], [2.712, 5.24, 11.922], [8.008, 8.551, 10.244], [9.252, 4.658, 5.513], [2.946, 2.609, 7.284], [0.332, 9.541, 5.852], [3.608, 7.399, 10.765], [2.288, 4.052, 7.612], [7.985, 3.82, 6.045], [8.599, 2.178, 8.999], [5.782, 3.281, 11.128], [4.647, 9.438, 7.084], [2.804, 10.375, 9.112], [0.233, 6.815, 5.83], [1.908, 10.267, 7.802], [6.268, 4.406, 8.288], [8.918, 1.454, 7.601], [4.84, 5.424, 5.68], [4.509, 7.895, 14.99], [10.433, 8.205, 8.079], [10.426, 7.775, 16.501], [6.361, 4.073, 9.828], [7.622, 9.087, 7.358], [9.27, 7.475, 10.167], [4.16, 0.255, 6.231], [5.475, 5.844, 8.255], [0.21, 2.408, 12.502], [4.175, 7.852, 6.837], [10.364, 5.351, 6.468], [8.543, 8.26, 6.305], [1.026, 4.237, 6.611], [0.155, 4.424, 14.8], [10.471, 5.978, 14.42], [4.233, 2.712, 5.087], [6.798, 1.951, 11.116], [5.255, 3.833, 5.702], [5.601, 7.439, 16.176], [6.763, 0.66, 23.923], [6.862, 2.646, 19.866], [6.766, 4.159, 23.933], [1.512, 0.658, 23.924], [0.41, 0.702, 20.302], [2.807, 9.4, 23.554], [0.536, 0.074, 16.042], [6.866, 6.019, 19.691], [9.533, 2.407, 22.164], [3.02, 2.64, 17.952], [4.62, 6.986, 13.661], [8.419, 2.154, 18.759], [9.204, 7.659, 23.976], [6.811, 5.906, 21.971], [4.095, 4.24, 18.73], [8.165, 7.648, 20.06], [6.808, 9.409, 21.966], [1.477, 5.696, 19.816], [2.984, 8.045, 15.494], [5.595, 7.616, 20.32], [7.872, 6.483, 17.745], [6.812, 2.416, 21.969], [8.159, 9.009, 15.577], [9.606, 3.894, 18.255], [1.56, 5.904, 21.971], [2.81, 2.403, 23.557], [6.764, 7.66, 23.925], [6.682, 9.241, 19.84], [5.983, 0.677, 20.26], [8.059, 9.406, 23.55], [4.28, 9.402, 22.164], [0.146, 0.657, 22.45], [8.06, 2.405, 23.554], [5.676, 5.427, 18.08], [8.06, 5.906, 23.556], [2.808, 5.901, 23.559], [0.145, 7.656, 22.45], [3.953, 7.653, 23.981], [4.368, 0.834, 18.225], [3.958, 4.152, 23.983], [5.429, 2.562, 18.509], [5.394, 7.654, 22.454], [0.583, 7.605, 20.283], [4.282, 5.904, 22.171], [9.469, 7.616, 18.509], [1.511, 7.653, 23.926], [0.149, 4.157, 22.454], [2.822, 3.99, 20.259], [1.584, 9.491, 19.891], [9.204, 0.654, 23.975], [9.531, 9.408, 22.158], [10.402, 5.805, 18.504], [3.952, 0.648, 23.977], [1.562, 2.413, 21.97], [3.101, 0.212, 16.756], [0.297, 3.966, 20.163], [5.362, 9.514, 18.288], [6.485, 9.337, 16.561], [5.399, 4.156, 22.458], [5.572, 4.304, 20.354], [1.698, 2.328, 19.748], [0.479, 2.369, 18.063], [4.284, 2.406, 22.17], [1.558, 9.404, 21.967], [9.208, 4.154, 23.977], [5.394, 0.654, 22.451], [7.967, 9.456, 18.222], [1.8, 9.023, 16.746], [1.515, 4.156, 23.932], [2.97, 0.633, 19.729], [9.532, 5.906, 22.167], [9.329, 7.393, 14.979], [8.071, 4.405, 19.625], [3.631, 2.187, 14.344], [4.908, 0.675, 13.61], [7.067, 3.556, 16.266], [9.582, 0.591, 17.845], [1.962, 1.911, 15.846], [3.845, 9.732, 12.325], [6.494, 5.461, 16.277], [7.74, 6.241, 15.008], [6.809, 1.62, 14.205], [8.586, 1.359, 16.035], [5.474, 6.602, 11.778], [9.768, 8.564, 13.659], [1.733, 4.022, 14.984], [2.82, 5.753, 18.429], [9.907, 4.077, 16.215], [2.639, 8.652, 18.481], [3.617, 4.356, 13.81], [0.199, 9.326, 18.428], [4.947, 4.964, 15.441], [9.467, 0.099, 14.414]]}, "structure_after_r2SCAN": {"cell_angstrom": [10.5, 10.5, 29.0], "elements": "O O Si O O Si O Si Si O O O Si O O O O O O O O O O Si O O O O O Si Si O Si Si O O O O Si O O O O Si Si O Si Si Si O O Si Si O Si O O O Si O O O Si O Si O O Si O O O Si O O Hf O O O Hf O Hf O O O O O O Hf O O Hf O O O O O Hf O Hf O Hf O Hf O Hf Hf O Hf Hf Hf O Hf O O Hf O O Hf O Hf O Hf O O O O O O O O Hf Hf O Hf O O O O Hf O Hf O O O Ta O O Dy O Dy Dy O Ta O O O Dy O O O O O Dy O O Dy", "tags": "1011100100000111101111000110011001011110001000101000001011010010000110101212212112111221121111211222112222122221212121221122122111121112222112121111111111111111111111", "positions_angstrom": [[6.139, 0.495, 15.834], [4.267, 9.809, 8.625], [2.66, 2.768, 10.311], [0.735, 1.073, 13.336], [1.545, 2.739, 11.48], [1.011, 0.326, 6.578], [6.202, 9.382, 6.704], [8.288, 1.269, 10.427], [4.406, 6.244, 7.046], [1.91, 1.123, 5.476], [3.037, 5.492, 7.437], [6.726, 3.792, 5.017], [10.164, 8.204, 6.465], [1.134, 6.404, 9.828], [9.535, 1.59, 11.41], [4.244, 2.81, 10.774], [5.787, 4.105, 12.296], [7.624, 4.59, 7.435], [2.141, 9.388, 10.224], [6.94, 7.838, 11.288], [5.266, 8.902, 14.48], [2.691, 1.315, 9.651], [8.337, 10.475, 7.695], [10.288, 6.881, 9.006], [7.386, 8.302, 8.743], [2.143, 3.857, 9.218], [8.245, 10.112, 10.456], [5.408, 3.419, 7.298], [9.9, 5.67, 8.0], [2.996, 8.64, 11.376], [7.305, 1.557, 15.194], [10.489, 1.35, 7.283], [3.357, 1.663, 6.003], [2.26, 6.405, 11.012], [8.288, 2.269, 6.363], [10.044, 3.366, 13.191], [1.937, 7.613, 12.098], [2.91, 5.078, 11.595], [7.984, 8.45, 10.253], [9.252, 4.658, 5.513], [2.946, 2.609, 7.284], [0.332, 9.541, 5.852], [3.675, 7.307, 10.518], [2.288, 4.052, 7.612], [7.985, 3.82, 6.045], [8.599, 2.178, 8.999], [5.819, 3.126, 11.041], [4.647, 9.438, 7.084], [2.79, 10.336, 9.116], [0.233, 6.815, 5.83], [1.908, 10.267, 7.802], [6.268, 4.406, 8.288], [8.918, 1.454, 7.601], [4.84, 5.424, 5.68], [4.625, 7.399, 14.644], [10.433, 8.205, 8.079], [10.483, 7.391, 15.948], [6.369, 4.134, 9.85], [7.622, 9.087, 7.358], [9.26, 7.404, 10.159], [4.16, 0.255, 6.231], [5.475, 5.844, 8.255], [0.262, 2.221, 12.318], [4.175, 7.852, 6.837], [10.364, 5.351, 6.468], [8.543, 8.26, 6.305], [1.026, 4.237, 6.611], [0.195, 4.171, 14.473], [10.607, 5.689, 13.939], [4.233, 2.712, 5.087], [6.809, 1.829, 10.918], [5.255, 3.833, 5.702], [5.776, 6.995, 15.797], [7.026, 0.175, 23.386], [7.024, 2.134, 19.333], [7.029, 3.674, 23.396], [1.774, 0.173, 23.386], [0.629, 0.227, 19.745], [3.07, 8.915, 23.017], [0.604, -0.364, 15.519], [7.098, 5.545, 19.205], [9.796, 1.923, 21.627], [3.175, 2.198, 17.369], [4.73, 6.496, 13.318], [8.598, 1.692, 18.25], [9.467, 7.175, 23.438], [7.074, 5.421, 21.434], [4.313, 3.768, 18.138], [8.394, 7.187, 19.524], [7.07, 8.925, 21.429], [1.738, 5.24, 19.285], [3.085, 7.479, 15.092], [5.809, 7.152, 19.77], [8.084, 5.988, 17.222], [7.075, 1.931, 21.432], [8.288, 8.703, 15.023], [9.787, 3.45, 17.844], [1.822, 5.419, 21.434], [3.072, 1.919, 23.02], [7.026, 7.176, 23.387], [6.882, 8.785, 19.31], [6.277, 0.201, 19.804], [8.322, 8.921, 23.012], [4.542, 8.917, 21.627], [0.408, 0.173, 21.912], [8.323, 1.921, 23.016], [5.941, 4.934, 17.616], [8.323, 5.422, 23.019], [3.071, 5.416, 23.022], [0.408, 7.172, 21.913], [4.216, 7.169, 23.444], [4.424, 0.389, 17.557], [4.22, 3.667, 23.446], [5.601, 2.019, 17.951], [5.657, 7.169, 21.916], [0.876, 7.145, 19.756], [4.545, 5.419, 21.633], [9.676, 7.13, 17.962], [1.774, 7.168, 23.389], [0.411, 3.672, 21.917], [3.055, 3.514, 19.678], [1.801, 9.031, 19.346], [9.467, 0.169, 23.438], [9.794, 8.923, 21.621], [10.647, 5.361, 18.016], [4.215, 0.164, 23.44], [1.825, 1.929, 21.433], [3.23, -0.196, 16.026], [0.529, 3.502, 19.649], [5.554, 9.182, 17.772], [6.642, 8.897, 16.064], [5.662, 3.671, 21.92], [5.776, 3.802, 19.81], [1.904, 1.874, 19.198], [0.655, 1.923, 17.513], [4.547, 1.921, 21.633], [1.821, 8.92, 21.43], [9.47, 3.67, 23.44], [5.656, 0.169, 21.914], [8.142, 8.985, 17.679], [1.889, 8.62, 16.181], [1.778, 3.672, 23.395], [3.17, 0.209, 19.152], [9.795, 5.422, 21.63], [9.393, 7.085, 14.395], [8.28, 3.928, 19.174], [3.752, 1.97, 14.011], [5.033, 0.348, 13.55], [7.182, 3.126, 15.632], [9.763, 0.119, 17.337], [1.975, 1.546, 15.331], [3.98, 9.601, 12.12], [6.688, 5.035, 15.802], [7.836, 5.904, 14.469], [7.16, 1.12, 13.625], [8.758, 0.973, 15.589], [5.512, 6.27, 11.39], [9.802, 8.256, 13.059], [1.747, 3.709, 14.616], [3.075, 5.323, 17.902], [9.92, 3.838, 15.854], [2.872, 8.354, 17.865], [3.7, 4.128, 13.562], [0.402, 8.839, 17.899], [4.995, 4.578, 15.232], [9.489, -0.21, 13.834]]}, "notes_on_the_results": {"known_limit": "Where our DFT code holds a lanthanide's 4f shell in the core, it uses pslibrary's PAW files with an added f projector. That projector was set by agreement with VASP, so a repeat in VASP isn't wholly independent. "}, "run_times": ["melt and quench of 2 cells with the learned potential PET-MAD, 64 runs (166 atoms): 2,088 to 6,981 s each on 4 vCPUs (AMD EPYC, Intel Xeon).", "r²SCAN relaxation in our DFT code, 127 runs (166 atoms): 126 to 1,321 s each on 16 vCPUs (AMD EPYC, Intel Xeon).", "HSE06 single point in our DFT code, 4 runs (166 atoms): 553 to 970 s each on 16 vCPUs (AMD EPYC, Intel Xeon)."]}